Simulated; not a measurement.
{"formula": "Rb2ZnBr4", "space_group": "P2_1/c", "property": "relaxed structure and formation energy", "method": {"name": "r²SCAN+rVV10", "program": "dft", "known_error": "On compounds with a large volume per atom in our tests, it missed measured formation enthalpies by 0.06 eV per atom and volumes by 1.7% on average. Its competing phases and elements may have used one too. Put on one zero, their energies agreed within 0.13 meV per atom in nine of ten, but about one magnetic run in fifty ended in another state."}, "notes": ["The hull is built from a list of measured and predicted phases of these elements, in the same method. Most of those were relaxed by a learned potential and then loosely by DFT, which in a few left the potential's cell as it was.", "A label such as Rb1 counts that element's sites, in the structure's order.", "The formation energy is relative to bcc Rb, hcp Zn and solid Br₂.", "The gap of a halide in r²SCAN+rVV10 is typically 25 to 35% too narrow, by our tests."], "values": {"formation_energy_eV_per_atom": -1.625, "energy_above_hull_meV_per_atom": 0, "cohesive_energy_eV_per_atom": 2.95, "band_gap_eV": 4.39, "gap_is_direct": true, "least_direct_gap_eV": 4.39, "density_g_per_cm3": 3.89, "volume_Å3_per_atom": 33.93, "magnetic_order": "none", "dimensions_of_bonding": 3, "is_polar": false, "nearest_neighbours_Å": {"Zn–Br": 2.38, "Rb–Br": 3.4}, "neighbours": {"Rb1": "9 Br (8 at 3.40 to 3.63 and 1 at 4.29 Å) and 2 Zn at 4.04 and 4.25 Å", "Rb2": "8 Br at 3.44 to 4.03 Å and 1 Zn at 3.79 Å [2 more Br at 4.36 to 4.45 Å]", "Zn": "4 Br (1 at 2.38, 1 at 2.40 and 2 at 2.41 Å) [ZnBr₄ tetrahedron, angles 106 to 116°]", "Br1 and Br4": "1 Zn at 2.40 to 2.41 Å and 4 Rb at 3.40 to 3.63 Å", "Br2": "1 Zn at 2.41 Å and 5 Rb at 3.49 to 4.03 Å", "Br3": "1 Zn at 2.38 Å and 5 Rb (3 at 3.40 to 3.63 and 2 at 4.29 to 4.36 Å)"}, "lowest_mixture_of_other_formulas": [{"formula": "Rb3ZnBr5", "space_group": "Pnma", "share_of_atoms": 0.857, "formation_energy_eV_per_atom": -1.713, "structure_is_from": "the Materials Project"}, {"formula": "ZnBr2", "space_group": "I4_1/acd", "share_of_atoms": 0.143, "formation_energy_eV_per_atom": -1.011, "structure_is_from": "the Materials Project"}], "energy_above_that_mixture_meV_per_atom": -12}, "measured": ["Measured on Rb2ZnBr4 (Pna21): volume 35.64 Å³/atom (diffraction)."], "structure": {"cell": {"a": 7.487, "b": 9.576, "c": 15.439, "beta": 120.88}, "sites": [["Rb", "4e", 0.1035, 0.0104, 0.3253], ["Rb", "4e", 0.3409, 0.1186, 0.1065], ["Zn", "4e", 0.3272, 0.7246, 0.0777], ["Br", "4e", 0.1012, 0.6875, 0.6332], ["Br", "4e", 0.2169, 0.6691, 0.4165], ["Br", "4e", 0.344, 0.0241, 0.5813], ["Br", "4e", 0.3304, 0.1897, 0.8041]], "relaxed_in": "r²SCAN+rVV10", "before_relaxation": {"source": "a calculated one from the Materials Project", "space_group": "P2_1/c", "cell": {"a": 7.601, "b": 9.758, "c": 15.394, "beta": 119.33}, "sites": [["Rb", "4e", 0.0812, 0.0141, 0.3268], ["Rb", "4e", 0.3391, 0.1229, 0.102], ["Zn", "4e", 0.3255, 0.7263, 0.0764], ["Br", "4e", 0.1092, 0.6755, 0.634], ["Br", "4e", 0.2129, 0.6785, 0.4128], ["Br", "4e", 0.3275, 0.0187, 0.5839], ["Br", "4e", 0.336, 0.1953, 0.8148]]}}, "notes_on_the_results": {"notes": ["DFT reaches this structure both by itself and after a learned potential has taken the relaxation's first steps. No distortion of lower symmetry was looked for, except any that an order of spins or orbitals brings, so the crystal may be unstable against one.", "Another structure of this formula, one built by analogy with a form of K₂ZnBr₄, in space group P2_1/m, lies 2 meV per atom below the crystal, which counts as a tie, and has nearly the same volume.", "No moments survive from a start with parallel spins.", "The band gap is direct, at Γ."]}, "run_times": {"relaxation_and_ground_state": ["The learned potential PET-MAD, first guess at the structure, which DFT may not use (28 atoms): 18 s on 4 vCPUs (Intel Xeon).", "r²SCAN+rVV10 single point, 3 runs (28 atoms): from 12 s (12 k-points, spin-polarised) to 18 s (40 k-points) on 16 vCPUs (AMD EPYC), summing to 44 s.", "r²SCAN+rVV10 relaxation, 2 runs (28 atoms): 14 s (8 k-points, 5 steps) and 23 s (12 k-points, 6 steps) on 16 vCPUs (AMD EPYC).", "r²SCAN+rVV10 single point with band energies, 2 runs (28 atoms, 12 k-points): 15 s (bands at 5 k-points) and 34 s (bands at 55 k-points) on 16 vCPUs (AMD EPYC).", "Together these used 36 vCPU-minutes."]}}